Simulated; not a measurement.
{"formula": "HfZrCuSi4", "space_group": "Cmcm", "property": "plasma frequency and Fermi velocity", "method": {"name": "r²SCAN", "program": "The DFT code and BoltzTraP2 26.3.1", "known_error": "In our tests on 28 metals, its plasma frequencies missed the measured ones by 13% in the median and were mostly too high, most of all in the magnets Fe and FeSn, at 1.7 and 2.6 times the measured."}, "notes": ["BoltzTraP2 interpolated the bands from 2898 irreducible k-points. The sums over the Fermi surface are at 300 K, without spin–orbit coupling. The plasma frequency is Drude's, unscreened. All electrons are taken to have one mean free path λ, which isn't calculated. Correlations that make electrons heavier are left out."], "structure": {"cell": {"a": 3.676, "b": 32.714, "c": 3.666}, "sites": [["Hf", "4c", 0, 0.0461, 0.25], ["Zr", "4c", 0, 0.3242, 0.25], ["Cu", "4c", 0, 0.75, 0.25], ["Si", "4c", 0, 0.2038, 0.25], ["Si", "4c", 0, 0.476, 0.25], ["Si", "4c", 0, 0.6111, 0.25], ["Si", "4c", 0, 0.8887, 0.25]], "relaxed_in": "r²SCAN", "starting_structure": "a calculated one, made by putting other elements into a structure from the Materials Project or the Crystallography Open Database and relaxing it with the learned potential PET-OMat"}, "values": {"plasma_frequency_eV": 3.42, "rms_fermi_velocity_1e5_m_per_s": 5.36, "resistivity_times_mean_free_path_1e-16_ohm_m2": 24.3, "lowest_plasma_frequency_eV": 2.02, "highest_plasma_frequency_eV": 4.12, "resistivity_times_mean_free_path_along_best_axis_1e-16_ohm_m2": 17.1, "resistivity_times_mean_free_path_along_worst_axis_1e-16_ohm_m2": 57.5}, "ground_state": {"method": "r²SCAN", "program": "dft", "energy_above_hull_meV_per_atom": 7, "magnetic_order": "none"}, "notes_on_the_results": {"notes": ["The plasma frequency is 4.12 eV along a, 3.74 along c and 2.02 along b, with a root mean square of 3.42. On their own k-mesh, these sums have 0.24 states per eV and atom at the Fermi level.", "The resistivity times λ is 17.1 × 10⁻¹⁶ Ω m² along a, 21.1 along c and 57.5 along b, with a harmonic mean of 24.3."]}, "run_times": {"this_property": ["r²SCAN single point with band energies, 11 runs (14 atoms, 216 k-points): from 11 s (bands at 75 k-points) to 41 s (bands at 966 k-points) on 16 vCPUs (AMD EPYC), summing to 5.0 min.", "BoltzTraP2, band interpolation and Boltzmann transport, 5 runs (14 atoms, 6 bands): from 3 s (75 irreducible k-points) to 53 s (2,898 irreducible k-points) on 4 vCPUs (AMD EPYC), summing to 71 s.", "Together these used 85 vCPU-minutes."]}}